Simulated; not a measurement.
{"formula": "TlI3", "space_group": "R-3m", "property": "effective masses", "method": {"name": "r²SCAN+rVV10 without spin–orbit coupling or phonons, as the bare bands' conductivity masses, averaged over each edge's carriers at 300 K", "program": "The DFT code and BoltzTraP2 26.3.1", "known_error": "Without spin–orbit coupling, masses in compounds of Tl, Pb, Bi, Po or At can be far off, and in our tests on two lead chalcogenides were about four times the measured ones or more."}, "notes": ["A carrier's mass is the harmonic mean over directions.", "The distance to the next band is the least at one k-point, among the states within 0.1 eV of the edge.", "Spin–orbit coupling on its heavy atoms can change the masses markedly.", "Coordinates of k are in the reciprocal axes of the conventional cell.", "The remaining notes are on the crystal's structure and ground state.", "With spin–orbit coupling a gap in r²SCAN+rVV10 is usually too narrow, so it needn't be nearer the real one than the gap without."], "caution": "The crystal's structure or ground state is in some doubt; see the notes after the results.", "values": {"electron_mass_mₑ": 0.34, "electron_masses_by_direction_mₑ": {"in the ab plane": 0.97, "along c": 0.15}, "electron_density_of_states_mass_mₑ": 1.1, "effective_density_of_conduction_states_at_300_K_per_cm3": 2.7e+19, "conduction_bottom_at": "zone-boundary point k = (0, 0.5, 1)", "distance_to_the_next_conduction_band_eV": 3.29, "hole_mass_mₑ": 0.66, "hole_masses_by_direction_mₑ": {"in the ab plane": 2.2, "along c": 0.28}, "hole_density_of_states_mass_mₑ": 3.2, "effective_density_of_valence_states_at_300_K_per_cm3": 1.4e+20, "valence_top_at": "near k = (0.11, 0.11, 0)", "distance_to_the_next_valence_band_eV": 0.09}, "structure": {"cell": {"a": 4.698, "c": 29.965}, "sites": [["Tl", "3a", 0, 0, 0], ["I", "3b", 0, 0, 0.5], ["I", "6c", 0, 0, 0.4027]], "relaxed_in": "r²SCAN+rVV10", "starting_structure": "a calculated one from the Open Quantum Materials Database"}, "ground_state": {"method": "r²SCAN+rVV10", "program": "dft", "energy_above_hull_meV_per_atom": 112, "magnetic_order": "none"}, "notes_on_the_results": {"notes": ["The remaining notes are on the crystal's structure and ground state.", "The crystal's relaxation moved far from the starting structure.", "The crystal lies 112 meV per atom above another structure of this formula, one from the Materials Project in space group Pnma.", "At its size, the gap in r²SCAN+rVV10 is typically 20 to 40% too narrow, by our tests, and can be under half the real one."]}, "run_times": {"this_property": ["r²SCAN+rVV10 single point with band energies, 2 runs (4 atoms, 196 k-points): 8 s (bands at 42 k-points) and 14 s (bands at 160 k-points) on 4 vCPUs (Intel Xeon).", "r²SCAN+rVV10 single point with band energies, 4 runs (4 atoms, 196 k-points): from 7 s (bands at 320 k-points) to 12 s (bands at 253 k-points) on 16 vCPUs (Intel Xeon), summing to 41 s.", "BoltzTraP2, band interpolation and Boltzmann transport (4 atoms, 4 bands, 669 irreducible k-points): 41 s on 4 vCPUs (AMD EPYC).", "Together these used 15 vCPU-minutes."]}}